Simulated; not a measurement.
{"material": "amorphous SiO₂/largely crystalline HfO₂ with an oxide layer of Tm, at 10.9×10¹⁴ cations/cm²", "family": "thinner and thicker dipole layers between amorphous silica and largely crystalline hafnia", "design": {"dopant": "Tm", "codopant": null, "share": 50, "cations": 12}, "added_cations_1e14_per_cm2": {"Tm": 10.88}, "method": "Learned potentials made this structure. NEP89 quenched the two films, and PET-MAD relaxed them, and then, with every mass set to 25 u, melted the middle of the stack at 5000 K, held it at 3200 K for 4.5 ps, cooled it to 1400 K in 9 ps and then to 100 K, and relaxed it. r²SCAN in our DFT code at 500 eV (PAW, Γ point, dipole correction) then relaxed it for up to 12 steps, towards 0.12 eV/Å. Atoms tagged 0 stayed where the potentials put them, and those tagged 2 moved as one body. The undoped stacks' and crystalline oxides' values were calculated beforehand in our DFT code, with the same PAW files. A threshold shift is the vacuum step of a blank, which is the same stack with a layer of HfO₂, less this stack's. The learned potential is poor for open 4f shells, so it melted Lu in place of Tm, and only the DFT relaxation tells the two apart. There Tm is trivalent, with its 4f electrons held in the core, so their levels are left out of the gap. The blank's layer has as many cations as this one. What HSE06 adds to the blank is taken from a blank with eight. No cell was tested for whether bonds still join the silica to the hafnia.", "check_against_measurements": "At this dose the method failed its check. With La, Al and Y, mean shifts from the blank were 0.37 V off, where predicting no shift gives 0.29, though the three came out in the measured order. From the stack with no layer, which wasn't the check's zero, they were 0.20 V off. The measured values were interpolated or scaled from other doses, and the other elements and quantities are unchecked at this one. No measured shift was compared for Tm.", "limits": "There is no silicon channel, gate metal or fixed charge, and the layer was put at the interface by hand. The potentials have no explicit long-range electrostatics. PET-MAD's energies favour large dipoles more than r²SCAN's do, so it probably exaggerates differences between layers. The slab's free faces can set its gap. The melt's height is fixed by an assumed volume for each oxide, which the added thickness mostly repeats.", "note": "This is one small glass. Its step scatters from glass to glass by 0.6 to 1.2 V, depending on the layer, so only the mean of many is a prediction. A state's shares are as our DFT code divides it among the atoms, and another division would give other shares.", "caution": "Some of these results are doubtful; see the notes after them.", "zero_of_the_shifts": "The blank only adds HfO₂ to HfO₂, which should shift nothing, yet its vacuum step lies 0.41 ± 0.05 V from that of the stack with no layer, for an unknown cause. So the zero of these shifts is unsure by about that much, and those from the blank were mostly more negative than the measured ones. This layer's mean shift is negative from the blank and positive from the stack with no layer, so the calculation doesn't show which way it moves a threshold.", "threshold_shift_of_all_cells_V": {"mean": -0.392, "standard_error": 0.08, "cells": 128, "mean_from_the_stack_with_no_layer": 0.018}, "r2SCAN": {"vacuum_step_hafnia_less_silica_eV": -1.006, "slab_gap_eV": 4.333, "highest_filled_state_shares": {"Si": 0.0, "O": 0.95, "Hf": 0.02, "Tm": 0.02}, "lowest_empty_state_shares": {"Si": 0.0, "O": 0.4, "Hf": 0.6, "Tm": 0.0}, "threshold_shift_V": -0.423, "largest_force_left_eV_per_angstrom": 0.114, "dopants": {"Tm": {"effective_coordination_number": 5.58, "oxygen_bond_angstrom": 2.223, "share_of_its_oxygens_on_Si": 0.4, "share_of_its_oxygens_on_Hf": 0.6}}, "Si_O_Si_bridges": 40, "oxygens_on_one_Si": 16, "O_O_bonds": 0}, "structure_from_the_learned_potentials": {"cell_angstrom": [10.5, 10.5, 30.0], "elements": "Si Si O O O Si O Si Si O O Si O O Si O O O O O O Si O O Si Si Si Si O O O Si O O O O Si O Si O O O O O Si O O O Si O O Si O Si O O Si O O O Si O Si O O O O O Si O Si O O O O Hf O Hf O Hf O O Hf O Hf Hf O O Hf O O O Hf O Hf O Hf O O O Hf O Hf O Hf Hf O Hf O O O O O O O O O O O O Hf O O O O Hf Hf O O Hf O O O Hf Hf Hf O Hf O O Hf O O O Tm Tm O O O Tm O O O O Tm O Tm Tm Tm O O O O Tm O O Tm O O O O Tm Tm Tm", "tags": "011011000100011110110110101111011001110111111100100100111010000011000100212111112222122221121212211111221112212111212121221212121222212221112211111111111111111111111111111111", "positions_angstrom": [[5.265, 9.789, 6.071], [7.49, 5.808, 9.114], [5.252, 4.954, 13.465], [4.364, 3.748, 6.476], [8.578, 5.366, 10.223], [3.314, 5.703, 17.638], [2.082, 4.79, 7.127], [4.171, 7.804, 8.085], [0.012, 1.104, 6.798], [6.194, 9.141, 10.925], [4.382, 6.175, 7.804], [0.307, 8.926, 5.807], [2.952, 1.602, 7.281], [8.17, 9.955, 14.443], [0.179, 7.822, 10.726], [6.569, 4.479, 15.988], [7.056, 3.261, 12.705], [5.263, 8.869, 7.449], [10.41, 3.899, 11.281], [1.492, 8.82, 10.627], [6.665, 4.502, 8.597], [2.936, 9.442, 10.311], [1.805, 2.921, 9.034], [0.81, 10.486, 5.91], [8.948, 0.858, 14.15], [8.231, 9.89, 6.044], [4.87, 8.012, 13.716], [6.326, 7.543, 11.303], [4.531, 2.585, 13.331], [5.275, 9.624, 13.472], [0.596, 0.721, 8.296], [7.457, 1.943, 11.79], [10.265, 3.65, 13.962], [3.448, 6.298, 5.435], [4.139, 8.991, 5.145], [10.471, 0.68, 14.754], [5.382, 10.095, 11.923], [7.44, 2.431, 10.221], [2.056, 1.378, 8.614], [3.732, 10.085, 11.633], [9.497, 8.252, 9.647], [10.402, 7.794, 12.339], [6.4, 6.767, 9.872], [6.129, 1.001, 11.857], [10.151, 4.981, 10.125], [8.737, 1.266, 12.531], [1.498, 8.148, 5.016], [10.365, 4.466, 8.603], [0.787, 3.76, 12.664], [6.758, 9.815, 5.385], [2.825, 8.132, 7.226], [6.156, 3.241, 9.53], [8.307, 6.558, 7.896], [2.994, 7.885, 5.619], [3.843, 8.292, 9.602], [2.838, 0.336, 9.519], [5.428, 3.706, 12.507], [8.932, 0.849, 6.435], [0.584, 6.306, 10.295], [9.318, 9.075, 5.117], [3.603, 5.219, 6.696], [0.397, 2.699, 6.688], [4.455, 2.186, 7.083], [5.073, 0.924, 6.246], [5.272, 3.711, 10.859], [1.62, 2.368, 12.621], [5.297, 2.321, 8.482], [10.45, 8.149, 7.225], [1.056, 3.74, 7.796], [5.786, 7.69, 15.003], [9.045, 8.014, 8.055], [8.076, 9.159, 7.477], [2.031, 5.795, 24.925], [0.36, 10.162, 19.159], [9.027, 5.794, 24.921], [0.265, 0.708, 20.846], [8.935, 10.016, 17.22], [1.924, 8.758, 19.223], [8.359, 7.255, 17.778], [9.163, 3.225, 18.529], [9.02, 2.985, 24.981], [2.026, 0.544, 24.931], [0.278, 1.836, 24.559], [0.282, 0.582, 22.975], [3.611, 1.065, 17.203], [9.034, 9.674, 23.461], [9.032, 0.546, 24.932], [0.277, 3.309, 23.172], [3.779, 7.084, 24.557], [8.986, 4.623, 21.424], [3.487, 7.775, 20.265], [5.528, 8.234, 24.984], [7.397, 0.578, 20.798], [5.524, 0.544, 24.917], [9.169, 8.601, 19.046], [7.287, 0.577, 22.974], [2.03, 4.422, 23.453], [8.713, 7.02, 20.418], [5.895, 1.87, 20.255], [1.995, 9.928, 21.206], [5.785, 3.103, 18.709], [7.258, 9.644, 19.353], [9.024, 4.42, 23.455], [7.265, 5.831, 22.975], [7.298, 5.614, 20.811], [3.982, 5.952, 20.883], [1.733, 5.05, 12.814], [5.522, 4.424, 23.457], [2.031, 2.986, 24.981], [5.532, 9.98, 21.306], [2.029, 8.236, 24.983], [0.603, 7.672, 20.208], [0.453, 2.464, 17.961], [3.75, 10.034, 18.977], [7.283, 8.555, 23.172], [9.053, 1.835, 20.228], [5.524, 5.792, 24.935], [9.08, 9.908, 21.308], [3.767, 0.575, 22.969], [9.398, 4.214, 16.679], [5.53, 9.666, 23.454], [5.522, 2.984, 24.981], [0.318, 8.187, 17.75], [3.78, 8.551, 23.164], [5.116, 2.473, 16.885], [3.774, 1.835, 24.551], [5.341, 8.694, 19.64], [3.776, 3.299, 23.156], [5.512, 7.885, 17.836], [7.278, 7.084, 24.559], [0.282, 8.555, 23.162], [0.283, 5.832, 22.97], [7.272, 3.304, 23.162], [0.014, 5.918, 20.857], [0.282, 7.088, 24.553], [2.031, 9.672, 23.455], [3.783, 5.828, 22.973], [0.212, 9.758, 16.33], [5.844, 7.041, 20.649], [1.11, 5.628, 15.447], [7.274, 1.838, 24.553], [9.034, 8.234, 24.984], [5.486, 4.595, 21.333], [7.468, 2.12, 17.996], [10.055, 6.474, 16.606], [2.952, 1.295, 13.594], [1.747, 2.048, 20.823], [10.462, 4.737, 19.25], [2.062, 5.044, 21.089], [6.71, 6.519, 16.57], [4.114, 5.093, 18.983], [3.33, 7.952, 14.273], [5.037, 10.372, 16.476], [7.29, 4.477, 19.109], [8.727, 8.005, 13.758], [4.309, 5.849, 16.378], [1.498, 6.839, 13.809], [0.879, 3.514, 15.954], [7.178, 0.55, 16.539], [7.556, 7.278, 12.244], [2.244, 9.975, 16.74], [8.099, 1.91, 15.08], [2.762, 2.126, 15.569], [1.876, 3.539, 19.323], [3.655, 2.241, 18.916], [0.074, 8.195, 15.107], [4.009, 8.404, 16.43], [8.467, 6.34, 15.083], [2.71, 7.204, 17.839], [2.308, 4.462, 17.38], [4.969, 7.332, 12.237], [4.657, 3.975, 15.308], [8.24, 4.129, 14.755], [3.693, 0.913, 20.767]]}, "structure_after_r2SCAN": {"cell_angstrom": [10.5, 10.5, 30.0], "elements": "Si Si O O O Si O Si Si O O Si O O Si O O O O O O Si O O Si Si Si Si O O O Si O O O O Si O Si O O O O O Si O O O Si O O Si O Si O O Si O O O Si O Si O O O O O Si O Si O O O O Hf O Hf O Hf O O Hf O Hf Hf O O Hf O O O Hf O Hf O Hf O O O Hf O Hf O Hf Hf O Hf O O O O O O O O O O O O Hf O O O O Hf Hf O O Hf O O O Hf Hf Hf O Hf O O Hf O O O Tm Tm O O O Tm O O O O Tm O Tm Tm Tm O O O O Tm O O Tm O O O O Tm Tm Tm", "tags": "011011000100011110110110101111011001110111111100100100111010000011000100212111112222122221121212211111221112212111212121221212121222212221112211111111111111111111111111111111", "positions_angstrom": [[5.265, 9.789, 6.071], [7.481, 5.805, 9.076], [5.565, 4.787, 13.563], [4.364, 3.748, 6.476], [8.54, 5.373, 10.211], [3.319, 5.642, 17.264], [2.082, 4.79, 7.127], [4.171, 7.804, 8.085], [0.012, 1.104, 6.798], [6.096, 9.128, 10.715], [4.382, 6.175, 7.804], [0.307, 8.926, 5.807], [2.952, 1.602, 7.281], [8.111, 9.859, 14.322], [0.126, 7.805, 10.72], [6.395, 4.266, 16.221], [7.108, 3.094, 12.606], [5.263, 8.869, 7.449], [10.339, 3.839, 11.184], [1.433, 8.818, 10.632], [6.665, 4.502, 8.597], [2.873, 9.415, 10.28], [1.812, 2.92, 9.03], [0.81, 10.486, 5.91], [8.929, 0.731, 13.99], [8.231, 9.89, 6.044], [4.911, 7.888, 13.508], [6.322, 7.553, 11.124], [4.45, 2.593, 13.17], [5.329, 9.491, 13.283], [0.596, 0.721, 8.296], [7.478, 1.814, 11.649], [10.115, 3.529, 13.805], [3.448, 6.298, 5.435], [4.139, 8.991, 5.145], [10.453, 0.552, 14.572], [5.354, 10.053, 11.78], [7.467, 2.366, 10.109], [2.056, 1.378, 8.614], [3.683, 10.058, 11.594], [9.469, 8.263, 9.638], [10.335, 7.722, 12.313], [6.358, 6.791, 9.702], [6.08, 0.965, 11.715], [10.111, 4.985, 10.102], [8.734, 1.076, 12.355], [1.498, 8.148, 5.016], [10.365, 4.466, 8.603], [0.686, 3.647, 12.56], [6.758, 9.815, 5.385], [2.825, 8.132, 7.226], [6.188, 3.229, 9.499], [8.307, 6.558, 7.896], [2.994, 7.885, 5.619], [3.778, 8.263, 9.589], [2.827, 0.311, 9.493], [5.517, 3.628, 12.466], [8.932, 0.849, 6.435], [0.555, 6.299, 10.276], [9.318, 9.075, 5.117], [3.603, 5.219, 6.696], [0.397, 2.699, 6.688], [4.455, 2.186, 7.083], [5.073, 0.924, 6.246], [5.344, 3.737, 10.831], [1.511, 2.254, 12.473], [5.297, 2.321, 8.482], [10.45, 8.149, 7.225], [1.056, 3.74, 7.796], [5.88, 7.585, 14.748], [9.045, 8.014, 8.055], [8.076, 9.159, 7.477], [2.084, 5.796, 24.522], [0.449, 10.192, 18.758], [9.079, 5.796, 24.518], [0.351, 0.72, 20.453], [8.941, 9.957, 17.007], [1.939, 8.723, 18.938], [8.243, 7.261, 17.592], [9.208, 3.23, 18.326], [9.072, 2.986, 24.578], [2.078, 0.545, 24.528], [0.33, 1.837, 24.156], [0.334, 0.584, 22.572], [3.635, 0.892, 16.921], [9.086, 9.675, 23.058], [9.084, 0.547, 24.53], [0.329, 3.31, 22.77], [3.831, 7.085, 24.154], [9.073, 4.583, 20.987], [3.545, 7.773, 19.928], [5.581, 8.235, 24.581], [7.411, 0.645, 20.403], [5.577, 0.545, 24.514], [9.115, 8.659, 18.801], [7.339, 0.578, 22.572], [2.082, 4.423, 23.051], [8.804, 7.02, 20.131], [5.944, 1.925, 19.891], [2.056, 9.953, 20.836], [5.924, 3.066, 18.18], [7.202, 9.721, 18.944], [9.076, 4.421, 23.052], [7.317, 5.832, 22.572], [7.365, 5.617, 20.44], [4.042, 5.946, 20.506], [1.672, 4.9, 12.774], [5.574, 4.425, 23.055], [2.084, 2.988, 24.579], [5.579, 10.009, 20.945], [2.081, 8.238, 24.58], [0.74, 7.703, 20.063], [0.512, 2.474, 17.748], [3.786, 10.038, 18.658], [7.336, 8.556, 22.769], [9.124, 1.853, 19.965], [5.576, 5.793, 24.533], [9.113, 9.877, 20.846], [3.819, 0.576, 22.567], [9.331, 4.042, 16.445], [5.582, 9.667, 23.051], [5.574, 2.986, 24.579], [0.251, 8.085, 17.597], [3.832, 8.552, 22.761], [5.253, 2.105, 16.474], [3.826, 1.836, 24.148], [5.356, 8.693, 19.326], [3.828, 3.3, 22.754], [5.438, 7.83, 17.566], [7.33, 7.085, 24.156], [0.334, 8.556, 22.759], [0.336, 5.833, 22.567], [7.324, 3.306, 22.76], [0.098, 5.927, 20.466], [0.334, 7.089, 24.15], [2.083, 9.674, 23.053], [3.835, 5.829, 22.57], [0.198, 9.631, 16.156], [5.908, 7.038, 20.291], [0.996, 5.518, 15.341], [7.327, 1.839, 24.15], [9.086, 8.235, 24.582], [5.549, 4.614, 20.959], [7.59, 2.018, 17.746], [9.97, 6.294, 16.583], [2.904, 1.186, 13.363], [1.826, 2.067, 20.432], [10.573, 4.917, 18.712], [2.118, 5.002, 20.715], [6.62, 6.416, 16.429], [4.088, 5.072, 18.625], [3.349, 7.833, 14.013], [4.976, 10.164, 16.128], [7.385, 4.452, 18.772], [8.587, 7.859, 13.737], [4.303, 5.895, 16.016], [1.415, 6.743, 13.724], [0.827, 3.383, 15.706], [7.108, 0.398, 16.313], [7.6, 7.359, 12.005], [2.241, 9.796, 16.49], [8.071, 1.784, 14.897], [2.741, 1.977, 15.335], [2.017, 3.542, 18.941], [3.754, 2.239, 18.507], [-0.019, 8.046, 14.982], [3.938, 8.277, 16.143], [8.344, 6.144, 15.006], [2.61, 7.068, 17.54], [2.585, 4.24, 16.854], [5.009, 7.182, 12.05], [4.5, 3.791, 15.215], [8.051, 3.987, 14.659], [3.789, 0.965, 20.391]]}, "notes_on_the_results": {"known_limit": "Where our DFT code holds a lanthanide's 4f shell in the core, it uses pslibrary's PAW files with an added f projector. That projector was set by agreement with VASP, so a repeat in VASP isn't wholly independent. "}, "run_times": ["melt and quench of 2 cells with the learned potential PET-MAD, 64 runs (174 atoms): 3,238 to 5,021 s each on 4 vCPUs (AMD EPYC).", "r²SCAN relaxation in our DFT code, 128 runs (174 atoms): 156 to 1,093 s each on 16 vCPUs (AMD EPYC, Intel Xeon).", "HSE06 single point in our DFT code, 4 runs (174 atoms): 609 to 1,750 s each on 16 vCPUs (AMD EPYC, Intel Xeon)."]}